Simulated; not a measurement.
{"formula": "RbThReN4", "space_group": "P2_1/m", "property": "Bader charges", "method": {"name": "r²SCAN, with Bader's analysis of the density", "program": "our DFT code", "known_error": "In our tests on over 100 crystals, our DFT code's and VASP's mean charges of an element differed by 0.01 e in the median, and by about 0.3 e at most, in perchlorates, where our DFT code's match a calculation with all the electrons."}, "notes": ["Sites are numbered by element in the order of the structure's list, and are given only where an element's atoms differ by 0.05 e or more.", "A Bader charge is not an oxidation state: in a salt it's usually smaller, and in an alloy it also counts how the atoms share the space.", "Our own script averages the atoms' charges, and gives any maximum of the density on a bond between two like atoms of a non-metal or metalloid to those atoms.", "The values leave out spin–orbit coupling.", "The remaining notes are on the crystal's structure and ground state.", "The gap in r²SCAN is typically 20 to 30% too narrow, by our tests."], "values": {"mean_charges_e": {"Rb": 0.85, "Th": 2.54, "Re": 2.19, "N": -1.39}, "charges_of_unlike_sites_e": {"N1": -1.3, "N2": -1.39, "N3": -1.45}, "mean_basin_volumes_Å3": {"Rb": 28.9, "Th": 19.9, "Re": 12.9, "N": 18.9}}, "structure": {"cell": {"a": 6.229, "b": 5.963, "c": 7.945, "beta": 104.99}, "sites": [["Rb", "2e", 0.2085, 0.25, 0.4244], ["Th", "2e", 0.2814, 0.25, 0.9412], ["Re", "2e", 0.754, 0.25, 0.8461], ["N", "2e", 0.9445, 0.25, 0.0559], ["N", "2e", 0.941, 0.25, 0.7068], ["N", "4f", 0.4371, 0.5137, 0.1673]], "relaxed_in": "r²SCAN", "starting_structure": "a calculated one from the Alexandria database"}, "ground_state": {"method": "r²SCAN", "program": "our DFT code", "energy_above_hull_meV_per_atom": 8, "magnetic_order": "none"}, "notes_on_the_results": {"notes": ["The basins leave out 4% of the cell, where the density is under 0.001 electrons per bohr³."]}, "run_times": {"this_property": ["Our DFT code, r²SCAN single point with Bader charges (14 atoms, 150 k-points): 15 s on 16 vCPUs (Intel Xeon)."]}}